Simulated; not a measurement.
{"formula": "BiClF8", "space_group": "P-1", "property": "band gap", "method": {"name": "HSE06, without phonons or spin–orbit coupling, but for the values that name the coupling", "program": "dft", "known_error": "In our tests on crystals of molecules or rare-gas atoms, HSE06's gap was 2 to 4.6 eV narrower than our G₀W₀'s and 3.8 narrower than one measured band gap, though 0.3 above one edge of absorption."}, "notes": ["The change that spin–orbit coupling makes to the gap is from HSE06 made self-consistent with it."], "values": {"band_gap_eV": 4.33, "gap_type": "direct", "valence_top_at": "Γ", "conduction_bottom_at": "Γ", "least_direct_gap_eV": 4.33, "band_gap_with_spin_orbit_eV": 4.36, "least_direct_gap_with_spin_orbit_eV": 4.36}, "structure": {"cell": {"a": 4.977, "b": 5.603, "c": 10.433, "alpha": 91.2, "beta": 96.14, "gamma": 93.53}, "sites": [["Bi", "1a", 0, 0, 0], ["Bi", "1b", 0, 0, 0.5], ["Cl", "2i", 0.4292, 0.4003, 0.253], ["F", "2i", 0.1103, 0.7134, 0.4099], ["F", "2i", 0.1205, 0.2167, 0.3565], ["F", "2i", 0.1825, 0.8345, 0.1476], ["F", "2i", 0.1908, 0.3238, 0.0669], ["F", "2i", 0.2971, 0.9395, 0.8936], ["F", "2i", 0.3579, 0.0431, 0.605], ["F", "2i", 0.3572, 0.4623, 0.8274], ["F", "2i", 0.3993, 0.5459, 0.6103]], "relaxed_in": "r²SCAN+rVV10", "starting_structure": "a measured one from the Crystallography Open Database"}, "ground_state": {"method": "r²SCAN+rVV10", "program": "dft", "energy_above_hull_meV_per_atom": 0, "band_gap_eV": 2.93, "band_gap_with_spin_orbit_eV": 2.95, "magnetic_order": "none"}, "notes_on_the_results": {"notes": ["The remaining notes are on the crystal's structure and ground state.", "Its volume ends 6% smaller than in the measured structure from which it began. The calculation leaves out thermal and zero-point expansion.", "An estimate puts this formula's other structure higher. It rests on a stored DFT result in the DFT code's r²SCAN, shifted by a fit to the scale of the DFT code's r²SCAN+rVV10. Only the shift depends on a structure that a learned potential relaxed."]}, "run_times": {"this_property": ["HSE06 single point with band energies, 2 runs (20 atoms): 14 s (18 k-points, bands at 1 k-point) and 26 s (32 k-points, bands at 5 k-points) on 16 vCPUs (AMD EPYC).", "HSE06+SOC single point with band energies (20 atoms, 18 k-points, bands at 1 k-point): 57 s on 32 vCPUs (AMD EPYC).", "Together these used 41 vCPU-minutes."]}}